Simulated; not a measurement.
{"film": "amorphous In–Zn oxide (In:Zn = 1:3)", "defect": "one H in an oxygen vacancy", "method": "Plane-wave PAW DFT in VASP 6.6.1, with the potentials In_d, Ga_d_GW, Zn, O and H, at 450 eV, in a periodic amorphous cell of about 72 metal atoms, made self-consistent at the one k-point (¼, ¼, ¼). Each run begins with a rough one in PBEsol, which in a charged cell gives a BRMIX warning, as it starts from neutral atoms. Every run is a single point at a structure that r²SCAN relaxed in our DFT code, in a cell that a learned potential had quenched. A defect's structure is a minimum from a search about one site. It needn't be the lowest there, nor its charge the stable one. The cell has one defect for about 100 O, and a uniform background cancels any charge. Its O are matched to the perfect film's by the least movement, which also names any vacant site, and a distance from the defect is from the nearest of that site and its H. r²SCAN and LAK are meta-GGAs, and HSE06 is a screened hybrid. A quadrupole coupling, as NMR sees it, is C_Q = eQV_zz/h, where V_zz is the largest principal value in size of the electric field gradient at the nucleus, with the atoms at rest and no spin. η is that tensor's asymmetry, from 0 to 1, and near 1 the sign of C_Q means little. Q is 2.85783 for ²H, −25.58 for ¹⁷O, 772 for ¹¹⁵In, 107 for ⁷¹Ga and 122 for ⁶⁷Zn, in mb (Pyykkö, Mol. Phys. 116, 1328, 2018), the last good to 8%. The cores are frozen, so their polarisation is left out. The atoms described are any H, any hydroxyl's O, the nearest metal to any H on metal and, where electrons are trapped, the nearby metal or pair of metals whose spheres gain most s electrons in r²SCAN. Beside an H, those must also match the metals that hold the electrons in our DFT code. If that leaves no O or no metal, the most changed one is added, which is that within 4 Å whose 1s level the defect moves most, up or down. In, Ga and Zn count as bonded to O within 2.65, 2.35 and 2.5 Å, and to H within 2.45, 2.2 and 2.25, and H to O within 1.3.", "film's_making": "The film is modelled by 7 cubic, periodic and stoichiometric cells of 153 atoms, with no surface and no hydrogen of their own. A learned potential cooled each from a melt, at 30 K/ps from 1,900 to 700 K, at no pressure. Most compositions were cooled more slowly, but those like this one then tend to crystallise. 3 more of this film's cells were dropped for beginning to crystallise. r²SCAN relaxed the cells to zero pressure, though a cube keeps a shear stress of about 1 GPa, and aged them: it put a vacancy (neutral, and +2) or a proton at each O, or a hydride beside each metal atom, relaxed, undid that and relaxed again, and kept any form that was over 0.04 eV lower with no O–O or metal–metal bond. A wider search can still find lower ones. A sputtered or ALD film isn't made so, and its structure may differ.", "known_errors": "Against PySCF's r²SCAN with all electrons in 11 small molecules, the gradients at In, Ga and Zn were on average 10 to 12% too small with the usual potentials, and 2 to 4% with semicore ones, which free the next s and p shells. With either they were about 4% too small at O, and 3% too large at H. In four cells of amorphous InGaZnO₄, semicore potentials raised In's by 10%, Ga's by 9% and Zn's by 4%. No value here is corrected for that. In five defects' cells with the usual potentials, a cutoff of 600 eV or four k-points moved an element's in r²SCAN by under 1% on average. No larger cell was tried, and no second code has repeated a film.", "lab_check": "Against seven measured couplings of Zn, Ga and O in crystalline oxides and hydroxides, r²SCAN's median miss was 20%, which misses our bar of 15%, LAK's 20% and HSE06's 18%. r²SCAN's were 20 to 26% too small at three Ga, 43% at the one Zn, and up to 17% too large at three O. With semicore potentials, which we tried afterwards, its median miss was 18%. We found none at In or H, or in a film.", "series": "Quadrupole couplings: single H atoms in oxygen vacancies in amorphous In–Zn oxide (In:Zn = 1:3)", "cell": {"name": "cell 2, site 141, from a later search", "atoms_with_no_defect": "In18 Zn54 O81", "side_Å": 12.27, "film's_density_g/cm³": 6.03}, "charge": "−1", "hydrogen_is": "H on metal", "metals_about_the_vacant_site_in_the_perfect_film": "InZn3", "atoms_within_4_Å_of_the_defect_or_described_below,_by_their_numbers_in_this_cell,_xyz_in_Å": "the vacant site: 0.69 1.19 -0.12; H 152: 0.00 0.00 0.00; Zn 18: 1.08 -0.44 1.14; Zn 32: -1.26 1.06 -0.11; Zn 56: 1.09 2.96 0.26; In 6: 2.13 1.46 -1.71; O 150: -2.41 -0.23 -1.12; O 143: -1.69 1.07 1.86; O 86: 1.96 -1.92 0.17; Zn 34: 1.24 -1.85 -1.62; O 121: -0.73 -2.35 -1.27; O 76: 0.02 -1.71 2.24; O 90: 0.94 -0.40 -2.82; Zn 61: 3.43 1.50 1.24; Zn 21: 0.01 -3.00 0.77; In 15: -1.23 -0.65 -2.80; O 91: -1.93 2.60 -1.10; O 142: 2.43 0.24 2.37; Zn 33: -2.46 -2.02 -0.09; O 133: 0.10 3.81 1.75; O 128: 2.88 3.39 1.25; Zn 67: -1.71 -0.82 2.81; O 136: 4.09 1.15 -0.56; O 120: 0.94 2.72 -3.20; O 137: 0.63 4.64 -0.72; Zn 30: -0.89 2.49 2.85; O 145: -3.32 -1.02 1.53; O 77: 3.28 3.44 -1.79; Zn 57: -1.01 2.80 -3.14; Zn 31: -1.32 4.42 -0.75", "about_this_form": ["In r²SCAN this form's highest filled level lies over the conduction edge or within 0.3 eV of it, so in a larger cell the band may take its electrons.", "Its H is bonded as at charge +1, and metals nearby trap the two further electrons. Except in Ga-rich films with no In, such forms nearly always lie over their site's form at +1 in HSE06, even with the Fermi level at the conduction edge."], "nuclei": [{"nucleus": "²H of atom 152", "is": "an H on metal", "neighbours_(and_how_many_O_each_metal_has)": "Zn at 1.64 Å (3 O), Zn at 1.65 Å (3 O); nearest O at 2.67 and 2.73 Å", "C_Q_MHz": {"r²SCAN": 0.082, "LAK": 0.084, "HSE06": 0.085}, "η": {"r²SCAN": 0.26, "LAK": 0.26, "HSE06": 0.26}}, {"nucleus": "¹⁷O of atom 120", "is": "the most changed O within 4 Å", "neighbours_(and_how_many_O_each_metal_has)": "Zn at 1.95 Å (5 O), Zn at 2.00 Å (4 O), In at 2.11 Å (5 O), In at 2.28 Å (5 O)", "from_the_defect_Å": 3.44, "in_the_perfect_film": "Zn at 1.98 Å (5 O), Zn at 2.07 Å (4 O), In at 2.12 Å (5 O), In at 2.20 Å (6 O)", "moved_from_there_Å": 0.14, "in_the_perfect_film_in_r²SCAN": {"C_Q_MHz": 1.35, "η": 0.71}, "C_Q_MHz": {"r²SCAN": 1.88, "LAK": 1.81, "HSE06": 2.02}, "η": {"r²SCAN": 0.28, "LAK": 0.31, "HSE06": 0.26}}, {"nucleus": "⁶⁷Zn of atom 18", "is": "the nearest metal to an H on metal", "neighbours": "O at 1.94, 1.98 and 1.99 Å; H at 1.64 Å; nearest metal Zn at 2.80 Å", "from_the_defect_Å": 1.64, "in_the_perfect_film": "O at 1.97, 1.98, 2.00 and 2.01 Å; nearest metal Zn at 2.87 Å", "moved_from_there_Å": 0.17, "in_the_perfect_film_in_r²SCAN": {"C_Q_MHz": 12.1, "η": 0.41}, "C_Q_MHz": {"r²SCAN": -15.2, "LAK": -15.8, "HSE06": -16.0}, "η": {"r²SCAN": 0.17, "LAK": 0.17, "HSE06": 0.15}}, {"nucleus": "¹¹⁵In of atom 6", "is": "a metal with a share of the trapped electrons", "neighbours": "O at 2.20, 2.28, 2.29, 2.30 and 2.47 Å; nearest metal Zn at 2.68 Å", "from_the_defect_Å": 2.16, "in_the_perfect_film": "O at 2.10, 2.19, 2.20, 2.22, 2.23 and 2.31 Å; nearest metal Zn at 3.00 Å", "moved_from_there_Å": 0.28, "s_electrons_gained_in_r²SCAN": 0.15, "in_the_perfect_film_in_r²SCAN": {"C_Q_MHz": 157, "η": 0.86}, "C_Q_MHz": {"r²SCAN": -241, "LAK": -259, "HSE06": -268}, "η": {"r²SCAN": 0.55, "LAK": 0.51, "HSE06": 0.55}}, {"nucleus": "⁶⁷Zn of atom 56", "is": "a metal with a share of the trapped electrons", "neighbours": "O at 1.98, 2.01 and 2.08 Å; nearest metal In at 2.68 Å", "from_the_defect_Å": 1.86, "in_the_perfect_film": "O at 1.95, 1.95, 2.00 and 2.02 Å; nearest metal Zn at 2.90 Å", "moved_from_there_Å": 0.36, "s_electrons_gained_in_r²SCAN": 0.08, "in_the_perfect_film_in_r²SCAN": {"C_Q_MHz": -14.6, "η": 0.82}, "C_Q_MHz": {"r²SCAN": -16.5, "LAK": -18.1, "HSE06": -18.3}, "η": {"r²SCAN": 0.99, "LAK": 0.9, "HSE06": 0.9}}], "other_atoms_within_4_Å": {"columns": "the atom (and its neighbours), its distance from the defect in Å, C_Q in MHz in the perfect film in r²SCAN, the same here in r²SCAN, LAK and HSE06, and η here in r²SCAN", "rows": ["Zn 32 (3 O and 1 H, was 4 O) 1.65 13.8 -19.7 -20.4 -20.7 0.98", "O 150 (InZn3) 2.67 3.06 3.09 2.91 3.21 0.23", "O 143 (InZn3) 2.73 -2.31 -2.16 -2.13 -2.24 0.79", "O 86 (Zn4) 2.75 -1.76 -1.78 -1.63 -1.88 0.41", "Zn 34 (4 O) 2.76 -19.9 -23.0 -23.1 -23.9 0.59", "O 121 (InZn4) 2.77 -1.64 -1.68 -1.64 -1.76 0.78", "O 76 (Zn4) 2.82 1.77 2.09 2.12 2.11 0.61", "O 90 (In3Zn) 3.00 -1.53 -0.92 -0.85 -0.98 0.82", "Zn 61 (4 O) 3.07 8.1 10.9 11.0 11.0 0.86", "Zn 21 (5 O) 3.10 28.7 -28.6 -29.2 -29.8 0.76", "In 15 (5 O) 3.13 271 248 246 261 0.84", "O 91 (Zn4) 3.14 -1.79 -2.54 -2.42 -2.56 0.68", "O 142 (InZn3) 3.18 -1.27 -1.01 0.94 -1.09 0.98", "Zn 33 (5 O) 3.18 20.7 20.4 21.0 20.5 0.47", "O 133 (InZn3, was InZn4) 3.28 2.41 2.07 2.04 2.02 0.82", "O 128 (InZn3) 3.39 -1.35 -2.03 -2.03 -2.11 0.92", "Zn 67 (5 O) 3.39 21.0 19.9 20.4 20.2 0.77", "O 136 (InZn3, was InZn2) 3.43 4.88 2.55 2.39 2.54 0.81", "O 137 (InZn3) 3.51 -1.74 -1.81 -1.68 -2.05 0.37", "Zn 30 (4 O) 3.61 20.7 -17.0 -17.3 -17.6 0.47", "O 145 (In2Zn2) 3.80 3.42 3.49 3.30 3.64 0.23", "O 77 (In3Zn) 3.82 1.61 2.35 2.31 2.48 0.63", "Zn 57 (5 O) 3.82 19.1 24.9 25.5 25.2 0.45", "Zn 31 (4 O) 3.86 19.3 20.0 20.4 20.2 0.68"]}, "run_times": ["r²SCAN ground state, with core levels and field gradients, in VASP, 2 runs (153 atoms): 330 to 584 s each on 16 vCPUs (AMD EPYC, Intel Xeon).", "LAK ground state, with core levels and field gradients, in VASP (153 atoms): 413 s on 16 vCPUs (Intel Xeon).", "HSE06 ground state, with core levels and field gradients, in VASP (153 atoms): 2,707 s on 16 vCPUs (AMD EPYC)."]}